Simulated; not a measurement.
{"formula": "Ba2InAsS5", "space_group": "Cmc2_1", "property": "electric field gradients and quadrupole couplings", "method": {"name": "r²SCAN+rVV10", "program": "dft", "known_error": "In our tests on 74 crystals, 83 quadrupole couplings of various elements lay typically 10% from the measured ones, and within 25% four times in five, though small ones can be far off."}, "notes": ["The gradients are for atoms at rest. Vzz is the tensor's principal value of largest size. A coupling is the size of eQVzz/h, for the isotope's tabulated quadrupole moment Q (Stone, IAEA, INDC(NDS)-0833, 2021). A site's number counts its element's sites in the structure's order.", "Spin–orbit coupling is left out, which can move the gradients at and beside In. In our tests it moved some heavy elements' by next to nothing, and Bi's in Bi₂Se₃ by over half.", "The remaining notes are on the crystal's structure and ground state.", "The gap in r²SCAN+rVV10 is typically 20 to 30% too narrow, by our tests."], "caution": "Some of these results are doubtful; see the notes after them.", "values": {"sites": {"Ba1": {"Vzz_1e21_V_per_m2": -10.4, "asymmetry": 0.23, "isotope": "137Ba", "quadrupole_coupling_size_MHz": 59.5, "highest_NQR_line_MHz": 30.0}, "Ba2": {"Vzz_1e21_V_per_m2": -3.55, "asymmetry": 0.67, "isotope": "137Ba", "quadrupole_coupling_size_MHz": 20.2, "highest_NQR_line_MHz": 10.8}, "As": {"Vzz_1e21_V_per_m2": -16.3, "asymmetry": 0.15, "Vzz_axis": "along b (towards a neighbouring S)", "isotope": "75As", "quadrupole_coupling_size_MHz": 122, "highest_NQR_line_MHz": 61.4}, "In": {"Vzz_1e21_V_per_m2": 5.64, "asymmetry": 0.43, "isotope": "115In", "quadrupole_coupling_size_MHz": 105, "highest_NQR_line_MHz": 17.3}, "S1": {"Vzz_1e21_V_per_m2": -9.63, "asymmetry": 0.91, "isotope": "33S", "quadrupole_coupling_size_MHz": 16.2, "highest_NQR_line_MHz": 9.13}, "S2": {"Vzz_1e21_V_per_m2": -12.1, "asymmetry": 0.82, "isotope": "33S", "quadrupole_coupling_size_MHz": 20.2, "highest_NQR_line_MHz": 11.2}, "S3": {"Vzz_1e21_V_per_m2": 2.63, "asymmetry": 0.4, "isotope": "33S", "quadrupole_coupling_size_MHz": 4.41, "highest_NQR_line_MHz": 2.26}, "S4": {"Vzz_1e21_V_per_m2": 15.1, "asymmetry": 0.22, "isotope": "33S", "quadrupole_coupling_size_MHz": 25.4, "highest_NQR_line_MHz": 12.8}, "S5": {"Vzz_1e21_V_per_m2": 9.27, "asymmetry": 0.15, "isotope": "33S", "quadrupole_coupling_size_MHz": 15.6, "highest_NQR_line_MHz": 7.81}}}, "structure": {"cell": {"a": 4.073, "b": 18.028, "c": 12.615}, "sites": [["Ba", "4a", 0, 0.114, 0], ["Ba", "4a", 0, 0.1327, 0.3904], ["As", "4a", 0, 0.2243, 0.6716], ["In", "4a", 0, 0.4357, 0.2366], ["S", "4a", 0, 0.0431, 0.6294], ["S", "4a", 0, 0.2836, 0.0458], ["S", "4a", 0, 0.3082, 0.3194], ["S", "4a", 0, 0.3475, 0.6921], ["S", "4a", 0, 0.4974, 0.905]], "relaxed_in": "r²SCAN+rVV10", "starting_structure": "a guess, made by putting other elements into a known structure and scaling its cell"}, "ground_state": {"method": "r²SCAN+rVV10", "program": "dft", "energy_above_hull_meV_per_atom": 50, "magnetic_order": "none"}, "notes_on_the_results": {"notes": ["By Löwdin's projections, As's p orbital along the axis of Vzz holds 0.90 electrons, and the two across it 0.82 each on average. These counts move charge from anions to cations, so they compare only between sites with like neighbours, and to about 0.03 electron. In our tests an imbalance of under 0.2 electron followed the gradient poorly.", "Where the asymmetry is near 1, Vzz's sign and axis say little."]}, "run_times": {"this_property": ["r²SCAN+rVV10 single point with electric field gradients (18 atoms, 80 k-points): 18 s on 16 vCPUs (AMD EPYC).", "r²SCAN+rVV10 single point (18 atoms, 80 k-points): 33 s on 16 vCPUs (AMD EPYC).", "Together these used 14 vCPU-minutes."]}}